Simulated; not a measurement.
{"formula": "YbY2S4", "space_group": "I-42d", "property": "effective masses", "method": {"name": "r²SCAN without spin–orbit coupling or phonons, as the bare bands' conductivity masses, averaged over each edge's carriers at 300 K", "program": "The DFT code and BoltzTraP2 26.3.1"}, "notes": ["A carrier's mass is the harmonic mean over directions.", "The distance to the next band is the least at one k-point, among the states within 0.1 eV of the edge.", "Spin–orbit coupling on its heavy atoms can change the masses markedly.", "Spin–orbit coupling splits a degenerate valence top, and can make the holes' density-of-states mass lighter.", "Values are capped at 50 mₑ. A heavier mass is only rough, and the interpolation's noise can make it far too light.", "r²SCAN puts ytterbium's filled 4f states too high, so the holes here may be theirs where a real crystal's aren't.", "Coordinates of k are in the reciprocal axes of the conventional cell.", "The remaining notes are on the crystal's structure and ground state.", "r²SCAN binds trivalent Yb too weakly, by about 0.6 eV for each Yb atom beyond its usual error, and divalent YbCl₂ by 0.4, in our tests against measurement.", "r²SCAN puts ytterbium's filled 4f states too high, so the real gap may be much wider than r²SCAN's.", "The ground state's two gaps alone don't show whether spin–orbit coupling has inverted the bands.", "With spin–orbit coupling a gap in r²SCAN is usually too narrow, unless the bands are inverted, so it needn't be nearer the real one than the gap without."], "caution": "Some of these results are doubtful; see the notes after them.", "structure": {"cell": {"a": 8.348, "c": 8.332}, "sites": [["Yb", "4a", 0, 0, 0], ["Y", "8d", 0.3727, 0.25, 0.125], ["S", "16e", 0.0703, 0.1802, 0.3083]], "relaxed_in": "r²SCAN", "starting_structure": "a calculated one from the Alexandria database"}, "values": {"electron_mass_mₑ": 0.63, "electron_masses_by_direction_mₑ": {"in the ab plane": 0.6, "along c": 0.69}, "electron_density_of_states_mass_mₑ": 0.83, "effective_density_of_conduction_states_at_300_K_per_cm3": 1.9e+19, "conduction_bottom_at": "Γ", "distance_to_the_next_conduction_band_eV": 0.0, "hole_mass_mₑ": "over 50", "hole_masses_by_direction_mₑ": {"in the ab plane": "over 50", "along c": "over 50"}, "hole_density_of_states_mass_mₑ": 48, "effective_density_of_valence_states_at_300_K_per_cm3": 8.3e+21, "valence_top_at": "zone-boundary point k = (1, 0, 0)", "distance_to_the_next_valence_band_eV": 0.0}, "ground_state": {"method": "r²SCAN", "program": "dft", "energy_above_hull_meV_per_atom": 34, "magnetic_order": "none"}, "notes_on_the_results": {"notes": ["The valence band comes within 0.02 eV of its top at Γ too.", "Holes, whose edge lies at the zone-boundary point k = (1, 0, 0): 120 mₑ in the ab plane and 70 along c, with a harmonic mean of 96. Their band comes within 0.02 eV of that edge at Γ, where the gap counts as direct. Their density-of-states mass, with all bands and valleys, is 47.8 mₑ. Two bands meet at the edge, to within 5 meV.", "The gap of these bands, 0.37 eV, is well under HSE06's, 1.74, so their edges may be other states than the real ones, or have other shapes.", "The remaining notes are on the crystal's structure and ground state.", "Another structure of this formula, one built by analogy in space group Pnma, lies 32 meV per atom below the crystal."], "on_the_method": {"known_error": "We have no test on bands as narrow as its holes', whose masses depend strongly on the functional, and whose real carriers often hop as small polarons."}}, "run_times": {"this_property": ["r²SCAN single point with band energies, 2 runs (14 atoms, 72 k-points): 23 s (bands at 13 k-points) and 28 s (bands at 27 k-points) on 4 vCPUs (Intel Xeon).", "r²SCAN single point with band energies, 4 runs (14 atoms, 72 k-points): from 31 s (bands at 79 k-points) to 61 s (bands at 320 k-points) on 16 vCPUs (Intel Xeon), summing to 3.0 min.", "BoltzTraP2, band interpolation and Boltzmann transport (14 atoms, 19 bands, 158 irreducible k-points): 13 s on 4 vCPUs (AMD EPYC).", "Together these used 52 vCPU-minutes."]}}